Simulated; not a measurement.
{"formula": "AgCoCr4Se8", "space_group": "F-43m", "property": "electric field gradients and quadrupole couplings", "method": {"name": "r²SCAN", "program": "dft", "known_error": "In our tests on 74 crystals, none a known magnet or with a U, 83 quadrupole couplings lay typically 10% from the measured ones, but small ones can be far off, and in four salts with nearly degenerate d orbitals Fe's Mössbauer splittings were mostly 1.6 to 3 times too large."}, "notes": ["The gradients are for atoms at rest. Vzz is the tensor's principal value of largest size. A coupling is the size of eQVzz/h, for the isotope's tabulated quadrupole moment Q (Stone, IAEA, INDC(NDS)-0833, 2021). A site's number counts its element's sites in the structure's order.", "The gradients are those of the magnetic state, whose order, uneven filling of the orbitals or slight distortion can give a site a gradient or an asymmetry that the structure's symmetry forbids. Where it makes a site's atoms differ, the largest is given. An NQR line leaves out the hyperfine field of that order, which would split it.", "The remaining notes are on the crystal's structure and ground state.", "Without a U, r²SCAN can turn an insulating sulfide or selenide with moments into a metal, as r²SCAN did GaV₄S₈ in our tests, though most such metals had no gap in HSE06 either.", "r²SCAN can give a metal moments that are too large, or that the real one lacks, and can choose the wrong order."], "caution": "Some of these results are doubtful; see the notes after them.", "structure": {"cell": {"a": 10.556}, "sites": [["Ag", "4a", 0, 0, 0], ["Co", "4c", 0.25, 0.25, 0.25], ["Cr", "16e", 0.6254, 0.6254, 0.6254], ["Se", "16e", 0.3821, 0.3821, 0.3821], ["Se", "16e", 0.8617, 0.8617, 0.8617]], "relaxed_in": "r²SCAN", "starting_structure": "a calculated one, made by putting other elements into a structure from the Materials Project or the Crystallography Open Database and relaxing it with the learned potential PET-OMat"}, "values": {"sites": {"Ag": {"Vzz_1e21_V_per_m2": 0.0}, "Co": {"Vzz_1e21_V_per_m2": 0.0}, "Cr": {"Vzz_1e21_V_per_m2": -0.59, "asymmetry": 0.0, "Vzz_axis": "along ⟨111⟩", "isotope": "53Cr", "quadrupole_coupling_size_MHz": 2.13, "highest_NQR_line_MHz": 1.07}, "Se1": {"Vzz_1e21_V_per_m2": 3.4, "asymmetry": 0.0}, "Se2": {"Vzz_1e21_V_per_m2": 2.66, "asymmetry": 0.0}}}, "ground_state": {"method": "r²SCAN", "program": "dft", "energy_above_hull_meV_per_atom": 7, "magnetic_order": "ferrimagnetic"}, "notes_on_the_results": {"notes": ["Among the atoms of Cr, Vzz lies along 4 different directions.", "By Löwdin's projections, Cr's d orbitals hold 4.74 electrons, and dxy + dx²−y² − (dxz + dyz)/2 − dz² is −0.03, with z along the axis of Vzz. These counts move charge from anions to cations, so they compare only between sites with like neighbours, and to about 0.03 electron. A positive imbalance makes Vzz more positive, but uneven p orbitals, which aren't counted, often outweigh it.", "At Se1 and Se2, a coarser mesh of k-points may change the gradient by up to a quarter, or by 0.04 × 10²¹ V/m² where it is small.", "The remaining notes are on the crystal's structure and ground state.", "The Co ions lie on a symmetry axis and, by a rough count from the net moment, may have their d level partly filled, and no run started from a Jahn–Teller distortion that alternates from ion to ion. So r²SCAN could have missed a gap that needs such a distortion, or an order of the orbitals or charges.", "The ground state's Fermi level lies about 0.4 eV below a gap of about 0.4 eV, with 1 hole between them for every 14 atoms."]}, "run_times": {"this_property": ["r²SCAN single point with electric field gradients, 2 runs (14 atoms, spin-polarised): 36 s (7×7×7 k-mesh) and 63 s (9×9×9 k-mesh) on 16 vCPUs (AMD EPYC).", "r²SCAN single point (14 atoms, 7×7×7 k-mesh, spin-polarised): 46 s on 16 vCPUs (AMD EPYC).", "Together these used 39 vCPU-minutes."]}}